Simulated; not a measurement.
{"formula": "LaAg2Zn3", "space_group": "P6/mmm", "property": "phonon-limited electrical resistivity", "method": {"name": "Harmonic phonons and their coupling to the electrons by linear response in r²SCAN, without spin–orbit coupling, and then the Boltzmann equation, whose result our own script scales to the converged plasma energy", "program": "dft", "known_error": "In our tests it gave 0.35 to 1.6 times the measured resistivities of 37 compounds, and typically 0.85 times."}, "notes": ["The mesh of phonons stands for a supercell 13 Å wide. The electrons' smearing of 0.4 eV, with which the phonons were calculated, can hide a weak charge-density wave. For the sums over the Fermi surface, the phonons and their coupling were interpolated onto a much denser mesh.", "The resistivity that is given without an axis is the inverse of the conductivity's mean over directions, the mean free path is a mean too, and the plasma energy a root mean square.", "In our tests on 20 superconductors, λ in r²SCAN was typically 1.5 times the value inferred from experiment."], "caution": "Some of these results are doubtful; see the notes after them.", "values": {"resistivity_300K_microohm_cm": 25, "resistivity_by_axis_300K_microohm_cm": {"a": 27, "c": 22}, "resistivity_rise_300K_percent_per_K": 0.34, "resistivity_77K_microohm_cm": 5.2, "resistivity_of_8nm_wire_along_best_of_three_axes_300K_microohm_cm": 35, "current_weighted_mean_free_path_300K_nm": 6.0, "drude_lifetime_300K_fs": 7.6, "electronic_thermal_conductivity_by_wiedemann_franz_300K_W_per_m_K": 30, "plasma_energy_eV": 5.1, "plasma_energy_by_axis_eV": {"a": 5.0, "c": 5.3}, "root_mean_square_fermi_speed_1e6_m_per_s": 0.64, "states_of_both_spins_at_fermi_level_per_eV_per_atom": 0.46, "electron_phonon_coupling_lambda": 0.59, "transport_electron_phonon_coupling": 0.56, "phonon_energy_below_which_half_of_the_transport_coupling_lies_meV": 9.1, "phonon_energy_below_which_half_of_the_resistivity_at_77K_lies_meV": 8.7}, "structure": {"cell": {"a": 5.455, "c": 4.467}, "sites": [["La", "1a", 0, 0, 0], ["Ag", "2c", "1/3", "2/3", 0], ["Zn", "3g", 0.5, 0, 0.5]], "relaxed_in": "r²SCAN", "starting_structure": "a calculated one, made by putting other elements into a structure from the Materials Project or the Crystallography Open Database and relaxing it with the learned potential PET-OMat"}, "ground_state": {"method": "r²SCAN", "program": "dft", "energy_above_hull_meV_per_atom": 0, "magnetic_order": "none"}, "notes_on_the_results": {"notes": ["In μΩ cm, the resistivity is 1207 times the transport coupling, λ_tr, over the square of the plasma energy in eV, times 0.98 for how fully 300 K excites the phonons, and times 0.97 for the rest: the current favours the states that scatter least, and the bands change within kT of the Fermi level. The rise with temperature and the value at 77 K are by Ziman's formula, which at 77 K lay 10 to 80% above the full Boltzmann equation in our tests.", "The wire is a square one along c, the best of three directions at right angles, whose walls scatter every electron diffusely. Wires in other directions may differ: in our two tests on cubic metals, they gave up to 7% more in NiAl, and about twice as much in ReO₃.", "The mean free path isn't scaled to the converged plasma energy, and its convergence with the mesh for the Fermi surface wasn't checked. With an eighth of the points on the mesh for the Fermi surface, the resistivity comes out within 1%, and the wire's differs by 1%. The full mesh's density of states is within 3% of the converged one. The phonons' own mesh wasn't refined. The phonons were calculated directly at none of the wavevectors that would double the primitive cell, so an instability there could be missed."]}, "run_times": {"this_property": ["r²SCAN single point, 2 runs (6 atoms): 6 s (5×5×5 k-mesh) and 34 s (891 k-points) on 4 vCPUs.", "r²SCAN relaxation (6 atoms, 441 k-points, 4 steps): 7 s on 4 vCPUs (Intel Xeon 6975P-C).", "r²SCAN DFPT electron–phonon coupling with its ground state, Boltzmann resistivity and Eliashberg equations (6 atoms, 6×6×6 k-mesh, 3×3×3 q-mesh, 18×18×18 fine k- and q-mesh): 4.2 min on 60 vCPUs (Intel Xeon).", "Together these used 4.3 vCPU-hours."]}}